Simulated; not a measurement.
{"formula": "Ba2YScO5", "space_group": "Cmc2_1", "property": "dielectric response", "method": {"name": "r²SCAN perturbation theory, at 0 K", "program": "dft", "known_error": "In our tests against measurements, in r²SCAN, electronic permittivities under 5, in transition metals' compounds, were typically 10% off (4 crystals), and static ones under 20 were 4% off (85, mostly measured at room temperature)."}, "notes": ["The indices and the reflectance, at normal incidence, hold well below the gap and above the vibrations, and the polarisability is by Clausius and Mossotti's relation. A single permittivity is a mean over directions, and the single index and the reflectance follow from the mean electronic permittivity. The principal indices are listed lowest first, and the birefringence is their spread.", "Tensors have x along a and y in the plane of a and b, and a Born tensor is that of the atom at its site's listed position, with a row for each direction of the field. An element's sites are numbered in the structure's order.", "The listed frequencies are harmonic, at Γ and transverse, with each degenerate set given once. Stability away from Γ wasn't calculated.", "The static permittivity is for a cell that keeps its shape, so it leaves out any part from a piezoelectric strain.", "The remaining notes are on the crystal's structure and ground state.", "The gap in r²SCAN is typically 20 to 30% too narrow, by our tests."], "values": {"static_permittivity": 18.8, "electronic_permittivity": 3.95, "ionic_permittivity": 14.9, "refractive_index": 1.99, "principal_refractive_indices": [1.954, 2.004, 2.005], "birefringence": 0.051, "reflectance_below_the_gap": 0.109, "electronic_polarisability_Å3_per_formula_unit": 17.6, "static_permittivity_tensor": [[19.9, 0, 0], [0, 19.5, 0], [0, 0, 17.1]], "electronic_permittivity_tensor": [[4.02, 0, 0], [0, 4.02, 0], [0, 0, 3.82]], "born_charges_e": [{"site": "Ba1", "mean": 2.69, "tensor": [[2.41, 0, 0], [0, 2.76, 0.24], [0, 0.34, 2.91]]}, {"site": "Ba2", "mean": 2.66, "tensor": [[2.73, 0, 0], [0, 2.72, 0.13], [0, 0.13, 2.53]]}, {"site": "Y", "mean": 3.75, "tensor": [[4.28, 0, 0], [0, 3.89, -0.13], [0, -0.23, 3.08]]}, {"site": "Sc", "mean": 3.39, "tensor": [[3.32, 0, 0], [0, 3.85, 0.02], [0, 0.09, 2.99]]}, {"site": "O1", "mean": -2.44, "tensor": [[-2.97, 0, 0], [0, -2.56, -0.05], [0, 0.01, -1.78]]}, {"site": "O2", "mean": -2.6, "tensor": [[-2.98, 0, 0], [0, -2.23, 0.11], [0, 0.06, -2.59]]}, {"site": "O3", "mean": -2.5, "tensor": [[-2.58, 0, 0], [0, -2.76, 0.13], [0, 0.02, -2.16]]}, {"site": "O4", "mean": -2.51, "tensor": [[-1.95, 0, 0], [0, -3.3, -0.19], [0, -0.28, -2.28]]}, {"site": "O5", "mean": -2.45, "tensor": [[-2.27, 0, 0], [0, -2.37, -0.05], [0, -0.08, -2.7]]}], "infrared_active_frequencies_cm-1": [55, 75, 78, 85, 87, 90, 111, 121, 139, 148, 154, 169, 175, 183, 189, 221, 231, 238, 239, 248, 250, 265, 266, 270, 292, 306, 308, 330, 349, 378, 388, 390, 412, 430, 439, 464, 484, 523, 528, 532, 575, 636], "permittivity_that_each_adds": [0.01, 0.03, 0.4, 0.91, 0.01, 0.06, 0.13, 0.01, 0.25, 2.57, 0.08, 0.02, 2.1, 0.04, 0.7, 0.0, 0.65, 0.04, 0.76, 1.15, 0.02, 1.02, 0.0, 1.65, 0.69, 0.31, 0.22, 0.28, 0.03, 0.06, 0.0, 0.0, 0.0, 0.19, 0.02, 0.01, 0.0, 0.04, 0.29, 0.0, 0.12, 0.0], "other_optical_frequencies_cm-1": [54, 55, 91, 178, 236, 239, 267, 328, 528], "highest_polar_longitudinal_frequency_cm-1": 639}, "structure": {"cell": {"a": 3.592, "b": 14.091, "c": 11.772}, "sites": [["Ba", "4a", 0, 0.0973, 0], ["Ba", "4a", 0, 0.1484, 0.3824], ["Y", "4a", 0, 0.2147, 0.6642], ["Sc", "4a", 0, 0.4754, 0.23], ["O", "4a", 0, 0.0504, 0.6549], ["O", "4a", 0, 0.2772, 0.0373], ["O", "4a", 0, 0.3215, 0.2793], ["O", "4a", 0, 0.375, 0.686], ["O", "4a", 0, 0.4906, 0.8917]], "relaxed_in": "r²SCAN", "starting_structure": "a calculated one from the Alexandria database"}, "ground_state": {"method": "r²SCAN", "program": "dft", "energy_above_hull_meV_per_atom": 56, "magnetic_order": "none"}, "notes_on_the_results": {"notes": ["Of the 14.9 that the ions add to the mean permittivity, 2.57 comes from the vibration at 148 cm⁻¹ (kinetic energy 38% Ba, 36% O, 14% Sc and 12% Y), 2.10 from that at 175 cm⁻¹ (38% Y, 30% O and 30% Sc) and 1.65 from that at 270 cm⁻¹ (53% O and 35% Y). The lowest vibration that adds 0.1 or more is at 78 cm⁻¹ (36% Ba, 27% Y, 20% Sc and 17% O), and adds 0.40. The polar vibrations' mean frequency, weighted by what each adds and taken over inverse squares, is 166 cm⁻¹.", "The lowest optical vibration's kinetic energy is 69% Ba, 17% Y and 11% O, and the highest one's 70% O and 29% Sc."]}, "run_times": {"this_property": ["r²SCAN DFPT Γ-point phonons, permittivity and Born charges with their ground state (18 atoms, 40 k-points, further k-points of its own for the field's response): 46 s on 16 vCPUs (AMD EPYC)."]}}